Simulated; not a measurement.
{"formula": "Mg3AgGa2", "space_group": "P4/mmm", "property": "electric field gradients and quadrupole couplings", "method": {"name": "r²SCAN", "program": "dft", "known_error": "In our tests on 74 crystals, 83 quadrupole couplings of various elements lay typically 10% from the measured ones, and within 25% four times in five, though small ones can be far off."}, "notes": ["The gradients are for atoms at rest. Vzz is the tensor's principal value of largest size. A coupling is the size of eQVzz/h, for the isotope's tabulated quadrupole moment Q (Stone, IAEA, INDC(NDS)-0833, 2021). A site's number counts its element's sites in the structure's order."], "caution": "Some of these results are doubtful; see the notes after them.", "structure": {"cell": {"a": 3.339, "c": 9.928}, "sites": [["Mg", "1a", 0, 0, 0], ["Mg", "2g", 0, 0, 0.337], ["Ag", "1d", 0.5, 0.5, 0.5], ["Ga", "2h", 0.5, 0.5, 0.1697]], "relaxed_in": "r²SCAN", "starting_structure": "a calculated one from the Alexandria database"}, "values": {"sites": {"Mg1": {"Vzz_1e21_V_per_m2": -0.15, "asymmetry": 0.0, "isotope": "25Mg", "quadrupole_coupling_size_MHz": 0.712, "highest_NQR_line_MHz": 0.214}, "Mg2": {"Vzz_1e21_V_per_m2": -0.02}, "Ag": {"Vzz_1e21_V_per_m2": null}, "Ga": {"Vzz_1e21_V_per_m2": -0.74, "asymmetry": 0.0, "Vzz_axis": "along c", "isotope": "69Ga", "quadrupole_coupling_size_MHz": 3.06, "highest_NQR_line_MHz": 1.53}}}, "ground_state": {"method": "r²SCAN", "program": "dft", "energy_above_hull_meV_per_atom": 42, "magnetic_order": "none"}, "notes_on_the_results": {"notes": ["In 10²¹ V/m², Vzz comes out as +0.22 (asymmetry 0.00) at Ag. That isn't given as a value, since it changes much with the k-points.", "At Ga, a coarser mesh of k-points changes the gradient by 21%.", "By Löwdin's projections, Ga's p orbital along the axis of Vzz holds 1.06 electrons, and the two across it 0.93 each on average. These counts move charge from anions to cations, so they compare only between sites with like neighbours, and to about 0.03 electron. In our tests an imbalance of under 0.2 electron followed the gradient poorly.", "At Mg1 and Mg2, a coarser mesh of k-points may change the gradient by up to a quarter, or by 0.04 × 10²¹ V/m² where it is small.", "At Mg2 the asymmetry comes out as 0.00, and 25Mg's coupling and highest NQR line as 0.074 and 0.022 MHz. Only Vzz is given as a value, and it shows only that the gradient is near zero, since in a metal so small a one may be mostly the k-mesh's noise."]}, "run_times": {"this_property": ["r²SCAN single point with electric field gradients (6 atoms, 3,468 k-points): 10 s on 16 vCPUs (AMD EPYC).", "r²SCAN single point with electric field gradients (6 atoms, 1,800 k-points): 17 s on 4 vCPUs (AMD EPYC).", "r²SCAN single point (6 atoms, 864 k-points): 12 s on 4 vCPUs (AMD EPYC).", "Together these used 4.6 vCPU-minutes."]}}